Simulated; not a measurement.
{"formula": "C14H12Br2O2", "space_group": "C2/c", "property": "band gap", "method": {"name": "HSE06, without phonons or spin–orbit coupling, but for the values that name the coupling", "program": "dft", "known_error": "In our tests on crystals of molecules or rare-gas atoms, HSE06's gap was 2 to 4.6 eV narrower than our G₀W₀'s and 3.8 narrower than one measured band gap, though 0.3 above one edge of absorption."}, "notes": ["HSE06's band edges were sought on its k-mesh, at points where the ground state's bands lie at or near their edges, and where its own levels pointed to a narrower gap. So a place that symmetry doesn't fix is usually taken from those bands, and is only rough.", "Coordinates of k are in the reciprocal axes of the conventional cell."], "values": {"band_gap_eV": 4.86, "gap_type": "indirect, but nearly direct", "valence_top_at": "zone-boundary point k = (0.5, 0.5, −0.5)", "conduction_bottom_at": "near k = (1, 0.27, 0)", "least_direct_gap_eV": 4.87, "least_direct_gap_at": "near k = (1, 0.27, 0)", "band_gap_with_spin_orbit_eV": 4.86}, "structure": {"cell": {"a": 27.329, "b": 5.689, "c": 8.55, "beta": 103.44}, "sites": [["C", "8f", 0.0256, 0.0029, 0.2327], ["C", "8f", 0.0743, 0.233, 0.0939], ["C", "8f", 0.0783, 0.434, 0.0037], ["C", "8f", 0.1149, 0.0786, 0.1392], ["C", "8f", 0.1233, 0.4814, 0.9615], ["C", "8f", 0.1593, 0.1327, 0.0933], ["C", "8f", 0.1646, 0.3317, 0.0058], ["H", "8f", 0.031, 0.1624, 0.673], ["H", "8f", 0.046, 0.4512, 0.4676], ["H", "8f", 0.0548, 0.0173, 0.3442], ["H", "8f", 0.1129, 0.0793, 0.7077], ["H", "8f", 0.1268, 0.3617, 0.3931], ["H", "8f", 0.1996, 0.3705, 0.9729], ["O", "8f", 0.0291, 0.198, 0.131], ["Br", "8f", 0.2141, 0.0795, 0.6539]], "relaxed_in": "r²SCAN+rVV10", "starting_structure": "a measured one from the Crystallography Open Database"}, "ground_state": {"method": "r²SCAN+rVV10", "program": "dft", "energy_above_hull_meV_per_atom": 233, "band_gap_eV": 4.05, "magnetic_order": "none"}, "notes_on_the_results": {"notes": ["Spin–orbit coupling doesn't change the gap in r²SCAN on this structure, and so is taken not to change HSE06's.", "The remaining notes are on the crystal's structure and ground state.", "Its volume ends 7% smaller than in the measured structure from which it began. The calculation leaves out thermal and zero-point expansion."]}, "run_times": {"this_property": ["HSE06 single point with band energies (60 atoms, 15 k-points, bands at 7 k-points): 19 s on 32 vCPUs (AMD EPYC).", "r²SCAN single point, 2 runs (60 atoms): 3 s (15 k-points) and 9 s (80 k-points) on 16 vCPUs (AMD EPYC).", "r²SCAN single point with band energies, 3 runs (60 atoms, 15 k-points): from 9 s (bands at 33 k-points) to 11 s (bands at 15 k-points) on 16 vCPUs, summing to 30 s.", "r²SCAN+SOC single point with band energies (60 atoms, 15 k-points, with a search for the band edges over many further k-points): 33 s on 16 vCPUs (Intel Xeon).", "Together these used 30 vCPU-minutes.", "Of these, the runs added for a study of the band edges with spin–orbit coupling (methods run: r²SCAN, r²SCAN+SOC) used 20 vCPU-minutes.", "A calculation may also rest on runs that weren't added for it."]}}